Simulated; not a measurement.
{"formula": "(NO2)RuF6", "space_group": "Cmmm", "property": "band gap", "method": {"name": "HSE06, without phonons or spin–orbit coupling", "program": "dft", "known_error": "In our one test on a magnet of a 4d or 5d metal HSE06's gap was about 2 eV wider than the measured one, and in 44 magnetic insulators of 3d metals it missed by 0.7 eV on average."}, "notes": ["Whether the gap is direct is judged in the zone of the magnetic cell, which is twice as large as the crystal's primitive cell and folds its bands.", "Excitations within a partly filled d shell can absorb light far below this gap.", "The remaining notes are on the crystal's structure and ground state.", "r²SCAN+rVV10 can choose the wrong magnetic order, or give one to a crystal that really has none."], "caution": "The crystal's structure or ground state is in some doubt; see the notes after the results.", "values": {"band_gap_eV": 3.85, "gap_type": "direct", "least_direct_gap_eV": 3.85}, "structure": {"cell": {"a": 6.665, "b": 6.817, "c": 5.479}, "sites": [["Ru", "2a", 0, 0, 0], ["N", "2c", 0.5, 0, 0.5], ["O", "4h", 0.3327, 0, 0.5], ["F", "4g", 0.279, 0, 0], ["F", "8n", 0, 0.1909, 0.2449]], "relaxed_in": "r²SCAN+rVV10", "starting_structure": "a guess, made by putting other elements into another crystal's structure, and relaxing or resizing it with learned potentials"}, "ground_state": {"method": "r²SCAN+rVV10", "program": "dft", "energy_above_hull_meV_per_atom": 0, "band_gap_eV": 2.21, "magnetic_order": "antiferromagnetic"}, "notes_on_the_results": {"notes": ["The remaining notes are on the crystal's structure and ground state.", "The ground state leaves out spin–orbit coupling, which is strong on Ru, and can change or remove the moments, and with them the order and any gap."]}, "run_times": {"this_property": ["HSE06 single point with band energies (20 atoms, 32 k-points, bands at 5 k-points, spin-polarised): 57 s on 16 vCPUs (Intel Xeon)."]}}